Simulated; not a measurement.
{"formula": "Mn3AlC2", "space_group": "P6_3/mmc", "property": "Bader charges", "method": {"name": "r²SCAN, with Bader's analysis of the density", "program": "our DFT code", "known_error": "In our tests on over 100 crystals, our DFT code's and VASP's mean charges of an element differed by 0.01 e in the median, and by about 0.3 e at most, in perchlorates, where our DFT code's match a calculation with all the electrons."}, "notes": ["Sites are numbered by element in the order of the structure's list, and are given only where an element's atoms differ by 0.05 e or more.", "A Bader charge is not an oxidation state: in a salt it's usually smaller, and in an alloy it also counts how the atoms share the space.", "Our own script averages the atoms' charges, and gives any maximum of the density on a bond between two like atoms of a non-metal or metalloid to those atoms.", "Electrons between the atoms, as in an electride, count as an atom's unless the density has a maximum there.", "The remaining notes are on the crystal's structure and ground state.", "r²SCAN can give a metal moments that are too large, or that the real one lacks, and can choose the wrong order."], "caution": "The crystal's structure or ground state is in some doubt; see the notes after the results.", "structure": {"cell": {"a": 2.909, "c": 17.196}, "sites": [["Mn", "2a", 0, 0, 0], ["Mn", "4f", "1/3", "2/3", 0.1267], ["Al", "2b", 0, 0, 0.25], ["C", "4f", "1/3", "2/3", 0.5719]], "relaxed_in": "r²SCAN", "starting_structure": "a calculated one from the Open Quantum Materials Database"}, "values": {"mean_charges_e": {"Mn": 0.78, "Al": 0.35, "C": -1.34}, "charges_of_unlike_sites_e": {"Mn1": 1.23, "Mn2": 0.55}, "mean_basin_volumes_Å3": {"Mn": 9.9, "Al": 14.2, "C": 9.5}}, "ground_state": {"method": "r²SCAN", "program": "our DFT code", "energy_above_hull_meV_per_atom": 50, "magnetic_order": "antiferromagnetic"}, "notes_on_the_results": {"notes": ["The remaining notes are on the crystal's structure and ground state.", "Against the structure on which the magnetic orders were first compared, the lowest one's relaxation strains the crystal by up to 1.1% and shifts atoms by up to 0.05 Å."]}, "run_times": {"this_property": ["Our DFT code, r²SCAN single point with Bader charges (12 atoms, 867 k-points, spin-polarised): 21 s on 16 vCPUs (AMD EPYC)."]}}